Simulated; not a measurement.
{"formula": "BaNdCuO2(BO3)", "space_group": "P4bm", "property": "orbital make-up of the electronic states", "method": {"name": "r²SCAN+U (U = 3 eV on Cu), with Löwdin's projections of the states", "program": "our DFT code", "known_error": "In our tests on eleven compounds of Cr to Ni, VASP's U, which acts on other orbitals than our DFT code's, gave the d states 1 to 9 points more of the valence edge, in one made the lowest empty state another band's, and moved the d states' centre up by up to 0.4 eV and the anion's p down by up to 0.6 in the five where those were compared, while another choice of orbitals often changes a share by 10 to 60% of itself."}, "notes": ["Our DFT code projects the states on free atoms' orbitals, made orthogonal by Löwdin's method, and our own script averages over energy, so counts and shares are approximate.", "A shell's centre is the mean energy of the middle 80% of its filled states, over all its element's atoms, and its marks are the means around their 10% and 90% points. Its count includes its share of the bonds, so a formally empty shell has one too.", "What a shell has below the lowest energy that is counted, as in the 2s bands of N, O and F, is left out, so its count can be short.", "Energies are from the valence-band top, and states are counted down to −12 eV, or −17 for Ba 5p. A shell may have gaps between its marks, so its centre is a mean and needn't be a level. Weight in a distant band can pull a mark far out, and the centre too.", "The U lowers the filled states of the shell that it acts on and raises the empty ones, so these figures depend on its size.", "The shares of the highest filled and the lowest empty state are means over any states that are degenerate with them. Those within 0.3 eV can differ, since a flatter band nearby can outweigh that state.", "The rest of the states lies in shells that aren't named, such as most elements' outer s, or in no orbital, as between the atoms. Most metals' empty p shells aren't projected on, so their neighbours' counts and shares take in part of that weight.", "The empty d shell of Ba is projected on for the shares, and not for the counts.", "The d shells of Ba and Nd are wide enough to take in part of the neighbours' states, so their weight in the filled states can be too high.", "These states are calculated without spin–orbit coupling, which would split Ba 5p.", "The remaining notes are on the crystal's structure and ground state.", "Nd is calculated as trivalent, with its 4f electrons held in the core, so their moment and levels are left out. Its PAW file is pslibrary's, regenerated with an added f projector that was set by agreement with VASP.", "In our tests on ten oxides and oxychlorides of divalent Cu, the gap in r²SCAN with a U missed measured ones by 0.4 eV on average, and was from 1.0 too narrow to 0.4 too wide.", "r²SCAN+U can choose the wrong magnetic order, or give one to a crystal that really has none."], "caution": "The crystal's structure or ground state is in some doubt; see the notes after the results.", "structure": {"cell": {"a": 5.532, "c": 7.476}, "sites": [["Ba", "2a", 0, 0, 0], ["Nd", "2a", 0, 0, 0.4934], ["Cu", "2b", 0.5, 0, 0.2686], ["B", "2b", 0.5, 0, 0.7601], ["O", "2b", 0.5, 0, 0.9454], ["O", "4c", 0.1549, 0.6549, 0.6718], ["O", "4c", 0.2526, 0.7526, 0.2877]], "relaxed_in": "r²SCAN+U (U = 3 eV on Cu)", "starting_structure": "a calculated one from the Materials Project"}, "values": {"filled_shells": {"Ba 5p": {"electrons_per_atom": 5.9, "centre_eV": -11.31, "lower_mark_eV": -11.6, "upper_mark_eV": -10.2}, "Nd 5d": {"electrons_per_atom": 1.2, "centre_eV": -3.27, "lower_mark_eV": -5.8, "upper_mark_eV": -1.3}, "Cu 3d": {"electrons_per_atom": 9.2, "centre_eV": -3.58, "lower_mark_eV": -5.4, "upper_mark_eV": -1.4}, "B 2p": {"electrons_per_atom": 1.0, "centre_eV": -4.73, "lower_mark_eV": -5.9, "upper_mark_eV": -3.5}, "O 2p": {"electrons_per_atom": 5.1, "centre_eV": -2.75, "lower_mark_eV": -5.6, "upper_mark_eV": -0.9}}, "shares_within_0.3_eV_of_the_valence_band_top_percent": {"O 2p": 73, "Cu 3d": 21, "Nd 5d": 1, "the rest": 4}, "shares_within_0.3_eV_of_the_conduction_band_bottom_percent": {"Cu 3d": 68, "O 2p": 18, "Nd 5d": 1, "the rest": 14}, "shares_of_the_highest_filled_state_percent": {"O 2p": 76, "Cu 3d": 20, "Nd 5d": 1, "the rest": 3}, "shares_of_the_lowest_empty_state_percent": {"Cu 3d": 71, "O 2p": 13, "Nd 5d": 1, "the rest": 16}}, "ground_state": {"method": "r²SCAN+U", "program": "our DFT code", "energy_above_hull_meV_per_atom": 0, "magnetic_order_without_4f_moments": "antiferromagnetic"}, "notes_on_the_results": {"notes": ["The highest energy at which Ba 5p holds most of the states is −10.88 eV, and the next band begins 4.05 eV above that.", "The remaining notes are on the crystal's structure and ground state.", "The electrons with a U may settle in several states, and this is the lowest that a search found in this cell."]}, "run_times": {"this_property": ["Our DFT code, r²SCAN+U single point with density of states, 2 runs (18 atoms, 100 k-points, 800-point k-mesh for the density of states, spin-polarised): 99 s to 1.7 min each on 16 vCPUs (AMD EPYC).", "Of these, the runs added for the analysis of the shells (methods run: r²SCAN+U) used 28 vCPU-minutes.", "Of these, the runs added for the analysis of the band edges (methods run: r²SCAN+U) used 26 vCPU-minutes.", "A calculation may also rest on runs that weren't added for it."]}}